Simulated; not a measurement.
{"material": "Fm-3m Ir(110) on P6₃/mmc Pt₂Si₃(0001)", "family": "joints between two conductors", "design": {"substrate": "Pt2Si3", "film": "Ir", "fit": 1}, "method": "One abrupt interface between two stoichiometric slabs in vacuum, at 0 K, with the film strained to the substrate. Indices are on the axes of each space group's standard setting. Each crystal was relaxed beforehand in r²SCAN+rVV10 in VASP. The learned potential PET-MAD ranked its faces and endings, and with D3 chose the arrangement, and but for magnetic metals and some other magnets set the film's thinning and inner displacements and each slab's far face, which DFT holds as they are. r²SCAN+rVV10 in our DFT code (PAW, 480 eV, dipole correction) relaxed up to 6 Å on each side of the interface, and the same atoms of each slab alone, for up to three pairs of endings. The values are those of the pair with the highest work of separation less the cost of its two cuts, which is the potential's less what the bare slabs gain in DFT.", "check_against_measurements": {"summary": "The works were compared with published values for 30 pairs. The 6 pairs of solid elements, whose values rest on estimated surface energies, were 0.27 J/m² off (root mean square), but the 24 of a metal on a carbide, nitride or boride, mostly measured as liquid drops and then raised by 28% (the median by which the solid metals' calculated surface energies exceed their liquids' measured surface tensions), were 1.3 J/m² too high on average, and their differences hardly beat predicting none (1.15 against 1.26 J/m²). The work functions of 41 faces, nearly all of elements, were 0.31 eV off, and 0.11 eV too low on average. Works between other compounds, and the distance, are unchecked. About a fifth of the library was added after this comparison: most of its magnets, ordered alloys and semimetals, every crystal of over 24 atoms, and those with Pr, Nd or a noble gas.", "properties": {"work of separation": {"bar": "missed, with an error in a change of 1.18 J/m², against a bar of 0.45 and 1.44 for predicting no change", "least_change_taken_as_resolved": "1.45 J/m²"}, "contact potential": {"bar": "missed, with an error in a change of 0.41 eV, against a bar of 0.30 and 0.82 for predicting no change", "least_change_taken_as_resolved": "0.45 eV"}}}, "warnings": ["Nothing tests how far the two crystals would react in time, or whether this interface could be grown. Other faces, endings or oxygen contents can give very different values."], "caution": "Some of these results are doubtful; see the notes after them.", "substrate": {"formula": "Pt2Si3", "space_group": "P6_3/mmc", "lattice_lengths_A": [3.903, 3.903, 12.003], "face": "(0001)", "cells_in_the_ending": 1, "outer_planes_before_relaxing": "Si, Pt at 1.4 Å, Si at 2.2 Å", "on_the_relaxed_bare_face": "each element's outermost atom lies at a depth of 0.0 Å for Si and 0.8 Å for Pt", "bare_work_function_eV": 4.17}, "film": {"formula": "Ir", "space_group": "Fm-3m", "lattice_lengths_A": [3.833, 3.833, 3.833], "face": "(110)", "cells_in_the_ending": 1, "outer_planes_before_relaxing": "Ir, Ir at 1.4 Å, Ir at 2.7 Å", "note": "The lattice lengths are the unstrained crystal's, and the bare levels the strained film's.", "bare_work_function_eV": 5.06}, "fit": "5 cells of Ir(110) on 4 of Pt₂Si₃(0001), with [001] along [11-20], in 52.8 Å² and 85 atoms; the film is strained by +1.8% and −0.2% in the plane and −0.4% along its normal", "values": {"work_of_separation_J_per_m2": 5.01, "shortest_distance_across_A": 2.33, "contact_potential_eV": 0.88}, "standard_errors": {}, "definitions": {"work_of_separation_J_per_m2": "The energy to part the interface into two relaxed slabs, with the film still strained.", "shortest_distance_across_A": "The shortest distance between an atom of the substrate and one of the film.", "contact_potential_eV": "The film's work function less the substrate's, on the bare faces that join."}, "search": ["the learned potential PET-MAD, with D3's dispersion, relaxed 30 placings of 3 pairs of endings, and has a work of separation of 4.99 J/m² for this one", "Pt₂Si₃ ends, before relaxing and in one cell of its face, in Si, Pt at 1.4 Å, Si at 2.2 Å"], "other_endings": ["in the same DFT with Pt₂Si₃ ending in Si, Pt at 0.9 Å, Si at 2.2 Å, which ranks 0.27 J/m² behind: contact potential +0.67 eV and work of separation 4.66 J/m², with a bare work function of 4.39 eV for Pt₂Si₃ and Ir–Si nearest across (its joined cell's furthest atom, of Pt, moved 0.93 Å)", "in the same DFT with Pt₂Si₃ ending in Pt, Si at 0.9 Å, Si at 2.4 Å, which ranks 0.97 J/m² behind: contact potential +0.64 eV and work of separation 4.06 J/m², with a bare work function of 4.42 eV for Pt₂Si₃ and Ir–Si nearest across (its joined cell's furthest atom, of Pt, moved 1.24 Å; less sure, for a rearranged joined cell and a slab that may have changed form)"], "bonding": "shortest distance across 2.33 Å (Ir–Si, the film's atom first); contacts within 1.17 times their covalent radii and 0.7 Å of both atoms' shortest: Ir–Si 43.6 per nm² at 2.33–2.87 Å, Ir–Pt 13.3 per nm² at 2.74–2.99 Å", "structure": {"cell_A": [[3.903, 0.0, 0.0], [0.0, 13.519, 0.0], [0.0, 0.0, 35.84]], "symbols": "Pt Si Si Pt Si Pt Si Si Pt Si Pt Si Si Pt Si Pt Si Si Pt Si Pt Si Si Pt Si Pt Si Si Pt Si Pt Si Si Pt Si Pt Si Si Pt Si Ir Ir Ir Ir Ir Ir Ir Ir Ir Ir Ir Ir Ir Ir Ir Ir Ir Ir Ir Ir Ir Ir Ir Ir Ir Ir Ir Ir Ir Ir Ir Ir Ir Ir Ir Ir Ir Ir Ir Ir Ir Ir Ir Ir Ir", "substrate_atoms": 40, "positions_from_the_learned_potential_A": [[1.94, 1.13, 6.75], [3.89, 2.26, 7.35], [1.94, 1.13, 9.09], [3.9, 2.26, 9.83], [3.9, 0.01, 11.19], [3.83, 2.25, 12.5], [1.85, 1.1, 13.33], [3.64, 2.29, 14.86], [1.66, 1.19, 15.7], [0.26, 13.48, 17.35], [3.89, 4.51, 6.75], [1.94, 5.64, 7.35], [3.9, 4.51, 9.09], [1.94, 5.64, 9.83], [1.95, 3.39, 11.19], [1.97, 5.61, 12.54], [0.03, 4.5, 13.42], [2.01, 5.6, 14.95], [0.06, 4.55, 15.89], [0.44, 2.71, 17.41], [1.94, 7.89, 6.75], [3.89, 9.02, 7.35], [1.94, 7.89, 9.09], [3.9, 9.02, 9.83], [3.9, 6.77, 11.19], [0.07, 9.03, 12.59], [2.03, 7.87, 13.38], [0.13, 9.08, 15.0], [2.1, 7.85, 15.74], [0.28, 6.45, 17.29], [3.89, 11.27, 6.75], [1.94, 12.4, 7.35], [3.9, 11.27, 9.09], [1.94, 12.4, 9.83], [1.95, 10.15, 11.19], [1.97, 12.34, 12.58], [0.01, 11.29, 13.53], [1.93, 12.43, 15.01], [3.87, 11.43, 15.98], [2.17, 9.85, 18.5], [2.25, 1.49, 29.09], [0.3, 2.84, 27.91], [2.25, 1.49, 26.51], [0.29, 2.84, 25.14], [2.24, 1.49, 23.82], [0.29, 2.84, 22.49], [2.26, 1.5, 21.05], [0.31, 2.88, 19.79], [2.46, 1.52, 18.27], [2.25, 4.19, 29.09], [0.3, 5.54, 27.91], [2.25, 4.19, 26.51], [0.29, 5.54, 25.14], [2.24, 4.19, 23.82], [0.3, 5.54, 22.47], [2.24, 4.21, 21.06], [0.29, 5.58, 19.7], [2.18, 4.26, 18.22], [2.25, 6.9, 29.09], [0.3, 8.25, 27.91], [2.25, 6.89, 26.51], [0.29, 8.25, 25.14], [2.24, 6.89, 23.82], [0.28, 8.26, 22.51], [2.25, 6.88, 21.12], [0.29, 8.22, 19.93], [2.23, 7.03, 18.44], [2.25, 9.6, 29.09], [0.3, 10.95, 27.91], [2.25, 9.6, 26.51], [0.29, 10.95, 25.14], [2.24, 9.6, 23.82], [0.3, 10.96, 22.44], [2.24, 9.62, 21.08], [0.27, 10.88, 19.68], [0.18, 9.0, 17.43], [2.25, 12.3, 29.09], [0.3, 0.14, 27.91], [2.25, 12.3, 26.51], [0.29, 0.14, 25.14], [2.24, 12.3, 23.82], [0.29, 0.13, 22.47], [2.24, 12.31, 21.09], [0.31, 0.09, 19.77], [2.21, 12.28, 18.3]], "relaxed_positions_A": [[1.94, 1.13, 6.75], [3.89, 2.26, 7.35], [1.94, 1.13, 9.09], [3.9, 2.26, 9.83], [3.9, 0.01, 11.19], [3.8, 2.27, 12.5], [1.83, 1.11, 13.36], [3.58, 2.32, 14.87], [1.58, 1.21, 15.71], [0.27, 13.5, 17.4], [3.89, 4.51, 6.75], [1.94, 5.64, 7.35], [3.9, 4.51, 9.09], [1.94, 5.64, 9.83], [1.95, 3.39, 11.19], [1.99, 5.64, 12.57], [0.04, 4.52, 13.44], [2.0, 5.65, 14.99], [0.04, 4.55, 15.9], [0.43, 2.71, 17.44], [1.94, 7.89, 6.75], [3.89, 9.02, 7.35], [1.94, 7.89, 9.09], [3.9, 9.02, 9.83], [3.9, 6.77, 11.19], [0.12, 9.05, 12.62], [2.07, 7.91, 13.43], [0.14, 9.1, 15.08], [2.1, 7.88, 15.78], [0.27, 6.39, 17.37], [3.89, 11.27, 6.75], [1.94, 12.4, 7.35], [3.9, 11.27, 9.09], [1.94, 12.4, 9.83], [1.95, 10.15, 11.19], [2.02, 12.35, 12.61], [0.06, 11.29, 13.55], [1.96, 12.43, 15.07], [3.89, 11.43, 16.01], [2.18, 9.82, 18.55], [2.25, 1.48, 29.12], [0.3, 2.83, 27.94], [2.25, 1.48, 26.54], [0.3, 2.83, 25.17], [2.25, 1.48, 23.85], [0.3, 2.83, 22.53], [2.25, 1.49, 21.1], [0.32, 2.87, 19.81], [2.43, 1.49, 18.3], [2.25, 4.18, 29.12], [0.3, 5.53, 27.94], [2.25, 4.18, 26.54], [0.3, 5.53, 25.17], [2.25, 4.18, 23.85], [0.3, 5.54, 22.51], [2.25, 4.19, 21.1], [0.29, 5.57, 19.76], [2.22, 4.24, 18.28], [2.25, 6.89, 29.12], [0.3, 8.24, 27.94], [2.25, 6.88, 26.54], [0.3, 8.24, 25.17], [2.25, 6.88, 23.85], [0.29, 8.25, 22.56], [2.24, 6.87, 21.17], [0.29, 8.21, 19.99], [2.22, 7.04, 18.47], [2.25, 9.59, 29.12], [0.3, 10.94, 27.94], [2.25, 9.59, 26.54], [0.3, 10.94, 25.17], [2.25, 9.59, 23.85], [0.3, 10.95, 22.49], [2.24, 9.61, 21.11], [0.28, 10.89, 19.72], [0.2, 8.96, 17.48], [2.25, 12.29, 29.12], [0.3, 0.12, 27.94], [2.25, 12.29, 26.54], [0.3, 0.12, 25.17], [2.25, 12.29, 23.85], [0.3, 0.12, 22.51], [2.25, 12.31, 21.14], [0.31, 0.09, 19.81], [2.22, 12.25, 18.34]], "largest_force_eV_per_A": 0.027}, "notes_on_the_results": {"warnings": ["The joined cell has rearranged, moving an atom of Si in Pt₂Si₃ by 1.7 Å and an atom of Ir in Ir by 2.2 Å, and another search could end elsewhere.", "The crystals have begun to react or mix, and the values include that. These atoms have lost at least half of their shortest bonds to their own crystal, and are bonded to the other: 1 Si of Pt₂Si₃ (from Pt to Ir)."]}, "run_times": ["structure search with the learned potential PET-MAD and D3 (85 atoms): 219 s on 16 vCPUs (AMD EPYC).", "r²SCAN+rVV10 relaxation of a slab in our DFT code, 7 runs (40 to 85 atoms): 36 to 375 s each on 16 vCPUs (AMD EPYC, Intel Xeon).", "r²SCAN+rVV10 single point of a slab in our DFT code, 7 runs (40 to 85 atoms): 28 to 321 s each on 16 vCPUs (AMD EPYC)."]}